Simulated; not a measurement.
{"formula": "MnSO3·3H2O", "space_group": "P2_1/c", "property": "Bader charges", "method": {"name": "r²SCAN+U+rVV10 (U = 1.7 eV on Mn), with Bader's analysis of the density", "program": "our DFT code", "known_error": "In our tests on over 100 crystals, our DFT code's and VASP's mean charges of an element differed by 0.01 e in the median, and by about 0.3 e at most, in perchlorates, where our DFT code's match a calculation with all the electrons."}, "notes": ["Sites are numbered by element in the order of the structure's list, and are given only where an element's atoms differ by 0.05 e or more.", "A Bader charge is not an oxidation state: in a salt it's usually smaller, and in an alloy it also counts how the atoms share the space.", "Our own script averages the atoms' charges, and gives any maximum of the density on a bond between two like atoms of a non-metal or metalloid to those atoms.", "The remaining notes are on the crystal's structure and ground state.", "In our tests on oxides of divalent Mn or Ni, the gap in r²SCAN with a U was mostly too narrow, by up to 1.8 eV.", "r²SCAN+U+rVV10 can choose the wrong magnetic order, or give one to a crystal that really has none."], "structure": {"cell": {"a": 6.638, "b": 8.74, "c": 10.384, "beta": 123.69}, "sites": [["Mn", "4e", 0.2168, 0.2402, 0.1415], ["H", "4e", 0.2202, 0.5224, 0.4784], ["H", "4e", 0.3083, 0.6852, 0.7685], ["H", "4e", 0.3199, 0.6751, 0.1006], ["H", "4e", 0.4739, 0.5419, 0.8532], ["H", "4e", 0.4836, 0.0049, 0.131], ["H", "4e", 0.471, 0.6757, 0.0242], ["S", "4e", 0.0003, 0.5701, 0.1736], ["O", "4e", 0.0437, 0.6399, 0.3228], ["O", "4e", 0.0575, 0.7044, 0.1], ["O", "4e", 0.2134, 0.0398, 0.7321], ["O", "4e", 0.3125, 0.0343, 0.0763], ["O", "4e", 0.4669, 0.6542, 0.8585], ["O", "4e", 0.4832, 0.6601, 0.1226]], "relaxed_in": "r²SCAN+U+rVV10 (U = 1.7 eV on Mn)", "starting_structure": "a calculated one from the Materials Project"}, "values": {"mean_charges_e": {"Mn": 1.61, "H": 0.64, "S": 2.6, "O": -1.34}, "charges_of_unlike_sites_e": {"O1": -1.39, "O2": -1.38, "O3": -1.4, "O4": -1.3, "O5": -1.27, "O6": -1.29}, "mean_basin_volumes_Å3": {"Mn": 10.2, "H": 1.6, "S": 11.9, "O": 15.6}}, "ground_state": {"method": "r²SCAN+U+rVV10", "program": "our DFT code", "energy_above_hull_meV_per_atom": 28, "magnetic_order": "antiferromagnetic"}, "run_times": {"this_property": ["Our DFT code, r²SCAN+U+rVV10 single point with Bader charges (56 atoms, 90 k-points, spin-polarised): 1.7 min on 16 vCPUs (AMD EPYC)."]}}